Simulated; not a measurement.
{"formula": "GeP2", "space_group": "Pbam", "property": "point defect", "of": {"defect": "N on P's site", "site": ["P", "4h", 0.0542, 0.8959, 0.5]}, "method": {"name": "HSE06 supercell at one k-point, with the atoms held where r²SCAN+rVV10 left them after a search in PBEsol, and corrected for its size", "program": "VASP 6.6.1, with our DFT code for the band gap and the permittivities, and pydefect 0.10.1 for the correction"}, "notes": ["Charges from +2 to −2 were calculated, in a supercell of 72 atoms whose images lie 10.1 Å apart. There, at one mean-value k-point, away from Γ, VASP relaxed 17 defect structures with PBEsol, and then, with r²SCAN+rVV10, the best at each charge that the defect held. A relaxation stops, often at its first step in the second functional, once it is predicted to gain under 4 meV more in the first or 8 meV in the second, and that gain is counted. One that runs out of steps may have up to 50 meV left. The size correction (after Kumagai and Oba) uses a static permittivity of 9.5 to 12.1 by axis. Of three sites it is on the one that is lowest at a charge of 0, by 0.04 and 0.74 eV in PBEsol. Its other charges were started only there, and on another site its levels may differ. Of the four sites that P has, only three were calculated.", "VASP then ran HSE06 on one of the defect's structures and on the perfect cell, with the atoms held. Those are the states that were stable in r²SCAN or might become so, and the hybrid hasn't tested any other charge. The valence-band top is the perfect cell's highest level, moved by r²SCAN's step from its k-point to the true top, and the gap of 1.6 eV is HSE06's by our DFT code.", "An electron that might trap itself beside it wasn't sought. Only the nearest neighbours are listed, so longer bonds may be left out.", "The remaining notes are on the crystal's structure and ground state.", "The gap in r²SCAN+rVV10 is typically 20 to 30% too narrow, by our tests."], "caution": "The crystal's structure or ground state is in some doubt; see the notes after the results.", "values": {"host_band_gap_eV": 1.64, "stable_charges": [0], "transition_levels": []}, "structure": {"cell": {"a": 10.056, "b": 14.477, "c": 3.504}, "sites": [["Ge", "4g", 0.0849, 0.1429, 0], ["Ge", "4h", 0.1978, 0.7686, 0.5], ["P", "4g", 0.1561, 0.2957, 0], ["P", "4g", 0.2242, 0.5486, 0], ["P", "4h", 0.0542, 0.8959, 0.5], ["P", "4h", 0.1123, 0.6121, 0.5]], "relaxed_in": "r²SCAN+rVV10", "starting_structure": "a guess, made by putting other elements into another crystal's structure, and relaxing or resizing it with learned potentials"}, "ground_state": {"method": "r²SCAN+rVV10", "program": "our DFT code", "energy_above_hull_meV_per_atom": 3, "magnetic_order": "none"}, "notes_on_the_results": {"notes": ["The defect is neutral at every Fermi level, with no level found in the gap. No positive state was found to be stable in the gap. No negative state was found to be stable in the gap.", "Counting from the valence-band top, the study from r²SCAN+rVV10's energies, in the same gap, has no level in the gap.", "At a charge of 0, it has 3 Ge at 1.92 Å, where P had 3 Ge at 2.31 to 2.34 Å, and lies 0.6 Å off the site.", "The remaining notes are on the crystal's structure and ground state.", "Learned potentials relaxed some other structures of this formula and put them higher, and DFT didn't calculate them, so one may still be lower."], "on_the_method": {"known_error": "This sort of defect wasn't checked systematically, but donors' levels deeper than 0.1 eV were 0.3 eV from measured ones on average, and anion vacancies' 0.5 eV."}}, "run_times": {"this_property": ["Our DFT code, r²SCAN single point (24 atoms, 20 k-points): 12 s on 4 vCPUs (AMD EPYC).", "Our DFT code, r²SCAN single point (24 atoms, 84 k-points): 12 s on 16 vCPUs (AMD EPYC).", "Our DFT code, r²SCAN single point with band energies, 2 runs (24 atoms, 20 k-points): 8 s (bands at 14 k-points) and 15 s (bands at 43 k-points) on 16 vCPUs (AMD EPYC).", "Our DFT code, r²SCAN single point with band energies, 2 runs (24 atoms, 20 k-points): 14 s (bands at 7 k-points) and 17 s (bands at 12 k-points) on 4 vCPUs (AMD EPYC).", "Our DFT code, HSE06 single point with band energies (24 atoms, 32 k-points, bands at 3 k-points): 3.4 min on 32 vCPUs (Intel Xeon).", "Our DFT code, r²SCAN single point with band energies (24 atoms, 32 k-points, bands at 4 k-points): 28 s on 4 vCPUs (Intel Xeon).", "Our DFT code, r²SCAN DFPT Γ-point phonons, permittivity and Born charges with their ground state (24 atoms, 60 k-points, further k-points of its own for the field's response): 7.1 min on 16 vCPUs (Intel Xeon).", "pydefect, finite-size charge corrections, 14 runs: 2 to 4 s each on 4 vCPUs (AMD EPYC), summing to 37 s.", "Its runs, timed or not, include those on the perfect crystal, and the semilocal search for the defect's structures."]}}